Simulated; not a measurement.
{"formula": "CsPuVI6", "space_group": "P312", "property": "Bader charges", "method": {"name": "r²SCAN+U (U = 1 eV on Pu and 1 eV on V), with Bader's analysis of the density", "program": "our DFT code", "known_error": "In our tests on over 100 crystals, our DFT code's and VASP's mean charges of an element differed by 0.01 e in the median, and by about 0.3 e at most, in perchlorates, where our DFT code's match a calculation with all the electrons."}, "notes": ["A Bader charge is not an oxidation state: in a salt it's usually smaller, and in an alloy it also counts how the atoms share the space.", "Our own script averages the atoms' charges, and gives any maximum of the density on a bond between two like atoms of a non-metal or metalloid to those atoms.", "The values leave out spin–orbit coupling.", "The remaining notes are on the crystal's structure and ground state.", "In our tests on five chlorides and bromides, the gap in r²SCAN with a U was up to 1.5 eV too narrow.", "r²SCAN+U can choose the wrong magnetic order, or give one to a crystal that really has none."], "caution": "The crystal's structure or ground state is in some doubt; see the notes after the results.", "structure": {"cell": {"a": 7.72, "c": 8.786}, "sites": [["Cs", "1a", 0, 0, 0], ["Pu", "1d", "1/3", "2/3", 0.5], ["V", "1f", "2/3", "1/3", 0.5], ["I", "6l", 0.3711, 0.0216, 0.6939]], "relaxed_in": "r²SCAN+U (U = 1 eV on Pu and 1 eV on V)", "starting_structure": "a calculated one from the Alexandria database"}, "values": {"mean_charges_e": {"Cs": 0.86, "Pu": 1.8, "V": 1.25, "I": -0.65}, "mean_basin_volumes_Å3": {"Cs": 41.6, "Pu": 23.1, "V": 13.8, "I": 52.3}}, "ground_state": {"method": "r²SCAN+U", "program": "our DFT code", "energy_above_hull_meV_per_atom": 31, "magnetic_order": "ferromagnetic", "kind_of_order_is_decided_in_this_method": false}, "notes_on_the_results": {"notes": ["The basins leave out 14% of the cell, where the density is under 0.001 electrons per bohr³.", "The remaining notes are on the crystal's structure and ground state.", "The ground state's moments on plutonium are the spins alone, without the orbital moments that spin–orbit coupling brings. The real moments on plutonium, and their order, may be quite different, or they may vanish.", "The magnetic order is undecided, since the lowest states are too close to rank with confidence.", "An order of the f orbitals shifts atoms by up to 0.02 Å, which is averaged out in the structure that is given."]}, "run_times": {"this_property": ["Our DFT code, r²SCAN+U single point with Bader charges (9 atoms, 108 k-points, spin-polarised): 2.5 min on 16 vCPUs (Intel Xeon)."]}}